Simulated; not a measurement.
{"series": "A surface atom hands back one end group and leaves with two (the surface: Si(111), with one H on each top Si atom; the site: 1; the atom's end groups: X₃; the atom's bonds to the solid: 1; the earlier steps: 2 × HX; the group that moves: X)", "what_changes": "the halogen X", "about": "These values are gathered from the members' own records, and the series may have further members that aren't given here. A pair of members is compared in the methods that have both. The methods disagree on it if two put it in opposite orders, each by more than any stated margin, and it's otherwise too close to tell if one is within that margin. Signs are counted likewise. A percentage is null where the mean size is within the margin. Agreement between methods doesn't show that they're right.", "quantities": [{"quantity": "the reaction energy, in eV", "methods_and_checks": ["Plane-wave PAW DFT on slabs in VASP 6.6.1, with no zero-point terms. A learned potential proposed the structures, r²SCAN+rVV10 converged them, and any other method is a single point on those. Against seven measured activation energies of eliminations from silanes, halodisilanes and germanes in the gas, r²SCAN+rVV10 with zero-point terms was off by 0.18 eV on average (8%), and missed our mark on the changes between like reactions (0.28 eV off, or about 100% of their mean size). On those molecules ωB97M-V (7%) and CCSD(T) (5%) met our marks. Taking SiF₂, SiCl₂, GeCl₂ or GeBr₂ out of a whole dimer on a perfect (100) terrace needed about twice the energy that their measured desorption temperatures imply (2.1 eV or 93% more, for an assumed prefactor of 10¹⁴ per second), which missed our mark, so a real face probably loses them by another route. These checks, and any counts of repeated searches, are from calculations in our DFT code, another code. The quickest 26 of 28 steps that were searched afresh in both codes had the same sort of outcome, though in one a search found only a part of the path. Their r²SCAN+rVV10 barriers and other energies differed by a mean 0.018 eV (under 2%), and by at most 0.05 eV but for two reaction energies (0.13 and 0.28 eV), whose searches probably found different products. The other 2 weren't compared. RPBE has no dispersion term, so can put a state that dispersion binds, as it does a large adsorbed molecule, far too high. The methods' agreement is therefore also counted without it. A value “on a cluster” is a hybrid's on the slab, corrected to the named method on a cluster that is cut from it, and so isn't independent of that hybrid's."], "members": [{"member": "Br", "note": "Its own record lists a doubt. Earlier steps left its group in a pit, and the value includes the relief of any strain there.", "r²SCAN+rVV10": 1.6, "HSE06-D3(BJ)": 1.81, "rev-vdW-DF2": 1.39, "RPBE": 0.51, "ωB97M-V on a cluster": 1.5}, {"member": "I", "note": "Its own record lists a doubt. On its path the group first parts from its back bond, and only then hands over its I. Earlier steps left its group in a pit, and the value includes the relief of any strain there.", "r²SCAN+rVV10": 1.35, "CCSD(T) on a cluster": 1.45, "HSE06-D3(BJ)": 1.67, "rev-vdW-DF2": 1.22, "RPBE": 0.24, "ωB97M-V on a cluster": 1.38}], "agreement": {"margin": 0.03, "all methods but RPBE and ωB97M-V on a cluster and CCSD(T) on a cluster": {"on_each_member's_sign": {"agree": 2, "disagree": 0}, "on_each_pair's_order": {"agree": 1, "disagree": 0}}, "all methods": {"on_each_member's_sign": {"agree": 2, "disagree": 0}, "on_each_pair's_order": {"agree": 1, "disagree": 0}}, "HSE06-D3(BJ) against r²SCAN+rVV10": {"on_each_member's_sign": {"agree": 2, "disagree": 0}, "on_each_pair's_order": {"agree": 1, "disagree": 0}, "mean_difference": 0.265, "mean_absolute_difference_as_percent_of_the_mean_size": 18.0, "mean_absolute_difference_in_changes_between_members_as_percent_of_their_mean_size": 44.0}, "rev-vdW-DF2 against r²SCAN+rVV10": {"on_each_member's_sign": {"agree": 2, "disagree": 0}, "on_each_pair's_order": {"agree": 1, "disagree": 0}, "mean_difference": -0.17, "mean_absolute_difference_as_percent_of_the_mean_size": 11.5, "mean_absolute_difference_in_changes_between_members_as_percent_of_their_mean_size": 32.0}, "RPBE against r²SCAN+rVV10": {"on_each_member's_sign": {"agree": 2, "disagree": 0}, "on_each_pair's_order": {"agree": 1, "disagree": 0}, "mean_difference": -1.1, "mean_absolute_difference_as_percent_of_the_mean_size": 74.6, "mean_absolute_difference_in_changes_between_members_as_percent_of_their_mean_size": 8.0}, "ωB97M-V on a cluster against r²SCAN+rVV10": {"on_each_member's_sign": {"agree": 2, "disagree": 0}, "on_each_pair's_order": {"agree": 1, "disagree": 0}, "mean_difference": -0.035, "mean_absolute_difference_as_percent_of_the_mean_size": 4.4, "mean_absolute_difference_in_changes_between_members_as_percent_of_their_mean_size": 52.0}}}]}